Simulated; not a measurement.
{"formula": "C18H15BrNO3P", "space_group": "P-1", "property": "orbital make-up of the electronic states", "method": {"name": "r²SCAN+rVV10, with Löwdin's projections of the states", "program": "our DFT code", "known_error": "In our tests on 61 crystals, our DFT code and VASP agreed within 0.05 eV on a centre and 1 point on a share nine times in ten, but another choice of orbitals often changes a share by 10 to 60% of itself, and typically moves a centre by 0.1 eV, or by 0.3 for an early metal's d and 0.7 for a metal's p."}, "notes": ["Our DFT code projects the states on free atoms' orbitals, made orthogonal by Löwdin's method, and our own script averages over energy, so counts and shares are approximate.", "A shell's centre is the mean energy of the middle 80% of its filled states, over all its element's atoms, and its marks are the means around their 10% and 90% points. Its count includes its share of the bonds, so a formally empty shell has one too.", "Energies are from the valence-band top, and states are counted down to −12 eV. A shell may have gaps between its marks, so its centre is a mean and needn't be a level. Weight in a distant band can pull a mark far out, and the centre too.", "The shares of the highest filled and the lowest empty state are means over any states that are degenerate with them. Those within 0.3 eV can differ, since a flatter band nearby can outweigh that state.", "The rest of the states lies in shells that aren't named, such as most elements' outer s, or in no orbital, as between the atoms.", "These states are calculated without spin–orbit coupling, which would split Br 4p.", "The remaining notes are on the crystal's structure and ground state.", "In a crystal of molecules, the gap in r²SCAN+rVV10 was typically 35 to 45% narrower than by G₀W₀ in our tests."], "caution": "Some of these results are doubtful; see the notes after them.", "values": {"filled_shells": {"C 2p": {"electrons_per_atom": 2.8, "centre_eV": -4.68, "lower_mark_eV": -9.5, "upper_mark_eV": -0.9}, "H 1s": {"electrons_per_atom": 0.7, "centre_eV": -5.86, "lower_mark_eV": -9.8, "upper_mark_eV": -3.2}, "P 3p": {"electrons_per_atom": 1.2, "centre_eV": -7.21, "lower_mark_eV": -10.7, "upper_mark_eV": -3.1}, "O 2p": {"electrons_per_atom": 4.7, "centre_eV": -4.76, "lower_mark_eV": -9.2, "upper_mark_eV": -2.3}, "N 2p": {"electrons_per_atom": 4.1, "centre_eV": -5.75, "lower_mark_eV": -10.3, "upper_mark_eV": -0.9}, "Br 4p": {"electrons_per_atom": 5.0, "centre_eV": -2.4, "lower_mark_eV": -5.5, "upper_mark_eV": -0.9}}, "shares_within_0.3_eV_of_the_valence_band_top_percent": {"C 2p": 68, "N 2p": 21, "Br 4p": 5, "O 2p": 4, "P 3p": 1, "the rest": 2}, "shares_within_0.3_eV_of_the_conduction_band_bottom_percent": {"C 2p": 88, "Br 4p": 1, "H 1s": 1, "O 2p": 1, "P 3p": 1, "the rest": 9}, "shares_of_the_highest_filled_state_percent": {"C 2p": 67, "N 2p": 21, "Br 4p": 6, "O 2p": 4, "P 3p": 1, "the rest": 1}, "shares_of_the_lowest_empty_state_percent": {"C 2p": 88, "H 1s": 1, "Br 4p": 1, "the rest": 9}}, "structure": {"cell": {"a": 9.916, "b": 10.205, "c": 10.377, "alpha": 107.61, "beta": 96.09, "gamma": 117.84}, "sites": [["C", "2i", -0.0096, 0.3197, 0.0605], ["C", "2i", 0.0106, 0.39, 0.2039], ["C", "2i", 0.0648, 0.1944, 0.6314], ["C", "2i", 0.1052, 0.4074, 0.0049], ["C", "2i", 0.1406, 0.5413, 0.2916], ["C", "2i", 0.1465, 0.3507, 0.6363], ["C", "2i", 0.1471, 0.135, 0.6869], ["C", "2i", 0.2368, 0.5597, 0.0893], ["C", "2i", 0.2508, 0.2231, 0.2282], ["C", "2i", 0.2556, 0.6271, 0.2338], ["C", "2i", 0.2758, 0.1717, 0.333], ["C", "2i", 0.2963, 0.1822, 0.107], ["C", "2i", 0.3108, 0.4496, 0.6987], ["C", "2i", 0.3111, 0.2349, 0.7462], ["C", "2i", 0.3459, 0.0795, 0.3181], ["C", "2i", 0.3687, 0.0925, 0.0914], ["C", "2i", 0.3947, 0.392, 0.7545], ["C", "2i", 0.3923, 0.0421, 0.1972], ["H", "2i", 0.0634, 0.8815, 0.416], ["H", "2i", 0.1109, 0.7999, 1.0053], ["H", "2i", 0.0821, 0.3954, 0.5916], ["H", "2i", 0.0913, 0.3564, 0.8929], ["H", "2i", 0.0865, 0.0139, 0.6847], ["H", "2i", 0.1559, 0.5924, 0.404], ["H", "2i", 0.196, 0.2944, 0.2406], ["H", "2i", 0.2407, 0.2029, 0.4277], ["H", "2i", 0.2756, 0.2203, 0.024], ["H", "2i", 0.3233, 0.6248, 0.0419], ["H", "2i", 0.3746, 0.5719, 0.7039], ["H", "2i", 0.3613, 0.0377, 0.3995], ["H", "2i", 0.379, 0.8231, 0.4259], ["H", "2i", 0.4055, 0.06, -0.0016], ["H", "2i", 0.5226, 0.4669, 0.803], ["P", "2i", 0.4667, 0.0888, 0.7097], ["O", "2i", 0.353, 0.9466, 0.5791], ["O", "2i", 0.3946, 0.1767, 0.8049], ["O", "2i", 0.4617, 0.9488, 0.1718], ["N", "2i", 0.3881, 0.7775, 0.3269], ["Br", "2i", 0.1387, 0.7298, 0.7139]], "relaxed_in": "r²SCAN+rVV10", "starting_structure": "a measured one from the Crystallography Open Database"}, "ground_state": {"method": "r²SCAN+rVV10", "program": "our DFT code", "energy_above_hull_meV_per_atom": 218, "magnetic_order": "none"}, "notes_on_the_results": {"notes": ["What a shell has below the lowest energy that is counted, as in the 2s bands of N, O and F, is left out, so its count can be short. That limit may run through a band here, so the marks and centres of P 3p and N 2p may depend on it.", "The remaining notes are on the crystal's structure and ground state.", "Its volume ends 7% smaller than in the measured structure from which it began. The calculation leaves out thermal and zero-point expansion."]}, "run_times": {"this_property": ["Our DFT code, r²SCAN+rVV10 single point with density of states (78 atoms, 3×3×3 k-mesh, 294-point k-mesh for the density of states): 9.2 min on 16 vCPUs (Intel Xeon)."]}}